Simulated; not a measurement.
{"formula": "KB3O5", "space_group": "P2_1/c", "property": "relaxed structure and ground state", "method": {"name": "PBE", "program": "dft", "in_general": "The crystal is relaxed with density functional theory in a plane-wave PAW code, using PBE, a GGA functional, with spin. DFT starts from a learned potential's guess (PET-MAD or PET-OMat) where that lies near the starting structure, and from the starting structure too where the guess goes far. A few collinear magnetic orders are tried wherever a moment survives, and the relaxation keeps the starting symmetry unless such an order lowers it. All this is at 0 K, for perfectly ordered crystals, without zero-point energy, spin–orbit coupling, a Hubbard U or long-range dispersion forces."}, "values": {"volume_Å3_per_atom": 12.64, "density_g_per_cm3": 2.21, "formation_energy_eV_per_atom": -2.418, "band_gap_eV": 5.21, "least_direct_gap_eV": 5.21, "magnetic_order": "none"}, "structure": {"cell": {"a": 9.529, "b": 6.727, "c": 21.356, "beta": 94.02}, "sites": [["K", "4e", 0.0727, 0.0246, 0.2585], ["K", "4e", 0.235, 0.7011, 0.5379], ["K", "4e", 0.4072, 0.6819, 0.3847], ["B", "4e", 0.0179, 0.203, 0.1119], ["B", "4e", 0.1057, 0.1397, 0.8988], ["B", "4e", 0.1442, 0.007, 0.4196], ["B", "4e", 0.2013, 0.0781, 0.6664], ["B", "4e", 0.2543, 0.243, 0.57], ["B", "4e", 0.3258, 0.2501, 0.9618], ["B", "4e", 0.3559, 0.6923, 0.2155], ["B", "4e", 0.4192, 0.0037, 0.2794], ["B", "4e", 0.4827, 0.2058, 0.3714], ["O", "4e", 0.0195, 0.0009, 0.8693], ["O", "4e", 0.0635, 0.1598, 0.3904], ["O", "4e", 0.0823, 0.1943, 0.6688], ["O", "4e", 0.1081, 0.689, 0.9136], ["O", "4e", 0.1202, 0.1856, 0.0629], ["O", "4e", 0.2235, 0.9262, 0.7078], ["O", "4e", 0.2279, 0.0956, 0.9331], ["O", "4e", 0.2642, 0.048, 0.4563], ["O", "4e", 0.2969, 0.1215, 0.6211], ["O", "4e", 0.3265, 0.8598, 0.2573], ["O", "4e", 0.3551, 0.2092, 0.0295], ["O", "4e", 0.3851, 0.0849, 0.3372], ["O", "4e", 0.3968, 0.734, 0.6542], ["O", "4e", 0.4592, 0.2327, 0.9309], ["O", "4e", 0.465, 0.5647, 0.2486]], "relaxed_in": "PBE", "starting_structure": "one from the Crystallography Open Database (Filatov et al., 2004), in which we moved two misplaced O atoms to complete its borate groups", "before_relaxation": {"space_group": "P2_1/c", "cell": {"a": 9.319, "b": 6.648, "c": 21.094, "beta": 94.38}, "sites": [["K", "4e", 0.0681, 0.0364, 0.2601], ["K", "4e", 0.2305, 0.6987, 0.5378], ["K", "4e", 0.4034, 0.6857, 0.3836], ["B", "4e", 0.0176, 0.2026, 0.112], ["B", "4e", 0.106, 0.1423, 0.9003], ["B", "4e", 0.1471, 0.0038, 0.4208], ["B", "4e", 0.2006, 0.0729, 0.6672], ["B", "4e", 0.255, 0.2394, 0.5708], ["B", "4e", 0.3315, 0.2496, 0.9634], ["B", "4e", 0.3526, 0.7031, 0.2159], ["B", "4e", 0.4161, 0.0157, 0.279], ["B", "4e", 0.4854, 0.2147, 0.3722], ["O", "4e", 0.0178, 0.0047, 0.8698], ["O", "4e", 0.0616, 0.157, 0.3927], ["O", "4e", 0.0824, 0.194, 0.6693], ["O", "4e", 0.1127, 0.6931, 0.9129], ["O", "4e", 0.1206, 0.1919, 0.0627], ["O", "4e", 0.2214, 0.916, 0.7075], ["O", "4e", 0.2298, 0.0962, 0.9343], ["O", "4e", 0.2695, 0.0461, 0.4576], ["O", "4e", 0.2992, 0.1155, 0.6224], ["O", "4e", 0.3292, 0.8743, 0.2507], ["O", "4e", 0.36, 0.2093, 0.0316], ["O", "4e", 0.3835, 0.098, 0.3376], ["O", "4e", 0.3934, 0.7232, 0.6542], ["O", "4e", 0.4656, 0.2299, 0.9328], ["O", "4e", 0.4668, 0.5771, 0.2489]]}}, "notes_on_the_results": {"notes": ["Relaxed KB₃O₅: space group P2_1/c, 108 atoms in the primitive cell, 12.64 Å³ per atom, 2.21 g/cm³", "Neighbours: K1 has 7 O (6 at 2.66 to 2.98 and 1 at 3.34 Å) [2 more O at 3.56 to 3.60 Å]. K2 has 10 O (7 at 2.84 to 3.00 and 3 at 3.37 to 3.51 Å) [2 more O at 3.88 to 3.94 Å]. K3 has 10 O at 2.78 to 3.50 Å [1 more O at 3.89 Å]. B1, B6 and B7 have 4 O at 1.47 to 1.50 Å. B2, B3, B4, B5, B8 and B9 have 3 O at 1.35 to 1.42 Å. O1, O5, O6 and O15 have 2 B at 1.35 to 1.49 Å (122 to 131° apart) and 1 K at 2.81 to 3.10 Å. O2, O12 and O13 have 2 B at 1.37 to 1.48 Å (120 to 122° apart) and 2 K (1 at 2.84 to 2.97 and 1 at 3.34 to 3.50 Å). O3, O7, O11 and O14 have 2 B at 1.36 to 1.50 Å (119 to 126° apart) and 2 K at 2.66 to 3.00 Å. O4, O8 and O9 have 2 B at 1.37 to 1.48 Å (119 to 135° apart) and 2 K at 2.93 to 3.37 Å. O10 has 2 B at 1.37 and 1.48 Å (127° apart) and 2 K at 2.66 and 3.02 Å. The shortest K–B distance is 3.13 Å and K–K 3.65 Å.", "DFT ends in this structure both from the starting structure and from a learned potential's guess.", "Formation energy: −2.418 eV per atom, from bcc K (space group Im-3m), α-rhombohedral B (space group R-3m) and O₂ molecules.", "Magnetism: no moments survive from a start with parallel spins.", "Band gap (PBE): 5.21 eV, direct, at Γ."]}, "run_times": {"this_calculation": ["The learned potential PET-MAD, first guess at the structure, which DFT may not use (108 atoms): 45 s on 4 vCPUs (AMD EPYC).", "PBE single point, 3 runs (108 atoms): from 21 s (8 k-points, spin-polarised) to 40 s (36 k-points) on 16 vCPUs (AMD EPYC), summing to 85 s.", "PBE relaxation, 2 runs (108 atoms): 33 s (9 k-points, 6 steps) and 39 s (8 k-points, 7 steps) on 16 vCPUs (AMD EPYC).", "PBE single point with band energies, 2 runs (108 atoms, 8 k-points): 19 s (bands at 5 k-points) and 53 s (bands at 54 k-points) on 16 vCPUs (AMD EPYC).", "Together these used 64 vCPU-minutes."]}}